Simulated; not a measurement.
{"formula": "CsRb(BH4)2", "space_group": "R-3m", "property": "refractive index and optical absorption", "method": {"name": "r²SCAN by independent particles, moved to HSE06's gap, without excitons, local fields, phonons or spin–orbit coupling", "program": "dft", "known_error": "In our tests on 54 crystals with direct gaps over 1.2 eV, it missed the refractive index measured below the gap by 3% on average, while Abbe numbers were about a quarter too high, and absorption near the edge was often only half the measured."}, "notes": ["The onsets share the error of HSE06's gap. In our tests on 19 crystals other than halides to which it gave over 6 eV, HSE06 missed the measured gap, mostly an edge of absorption, by 0.65 eV on average, and was usually too narrow.", "Coordinates of k are in the reciprocal axes of the conventional cell.", "The remaining notes are on the crystal's structure and ground state.", "The gap in r²SCAN is typically 20 to 30% too narrow, by our tests."], "structure": {"cell": {"a": 5.059, "c": 24.567}, "sites": [["Cs", "3a", 0, 0, 0], ["Rb", "3b", 0, 0, 0.5], ["B", "6c", 0, 0, 0.2454], ["H", "6c", 0, 0, 0.2954], ["H", "18h", 0.132, 0.868, 0.771]], "relaxed_in": "r²SCAN", "starting_structure": "a calculated one, made by putting other elements into a structure from the Materials Project or the Crystallography Open Database and relaxing it with the learned potential PET-OMat"}, "values": {"refractive_index_at_long_wavelengths": 1.51, "electronic_permittivity": 2.29, "refractive_index_at_589_nm": 1.53, "birefringence_at_long_wavelengths": 0.002, "birefringence_at_589_nm": 0.002, "abbe_number": 50, "onset_of_direct_absorption_at_1_per_μm_eV": 7.02, "onset_above_band_gap_eV": 0.14, "onset_of_direct_absorption_at_10_per_μm_eV": 7.27, "direct_absorption_at_589_nm_per_μm": 0, "efficiency_of_an_ideal_solar_cell_0.5_μm_thick_by_direct_absorption_percent": 0.0}, "ground_state": {"method": "r²SCAN", "program": "dft", "energy_above_hull_meV_per_atom": 2, "magnetic_order": "none"}, "notes_on_the_results": {"notes": ["Every transition is moved up by 0.83 eV, which makes the least direct gap 7.01 eV, as in HSE06. The band gap in HSE06 is 6.88 eV, and without phonons nothing is absorbed between the two.", "The transition across r²SCAN's least direct gap, at the zone-boundary point k = (0, 0.5, 1), is allowed: its Kane energy 2|p|²/m is 1.21 eV, as a mean over polarisations (0.55 across c and 2.5 along c). Another strong transition lies only 0.06 eV higher, and isn't counted.", "The polarisations' onsets lie close together: their spread, from where one reaches 1 per μm to where all do, is 0.03 eV.", "Up to 14 eV, the mean ε₂, smoothed by 0.1 eV, has peaks of 2.9 at 9.3 eV and 3.7 at 10.9 eV."]}, "run_times": {"this_property": ["HSE06 single point (12 atoms, 32 k-points): 8 s on 16 vCPUs (AMD EPYC).", "r²SCAN single point with independent-particle optics (12 atoms, 108 k-points, 58 bands, k·p interpolation between the k-points): 33 s on 4 vCPUs (Intel Xeon).", "r²SCAN single point with independent-particle optics (12 atoms, 108 k-points, 1 k-point for the optics, 27 empty bands): 6 s on 4 vCPUs (AMD EPYC).", "Together these used 4.7 vCPU-minutes."]}}